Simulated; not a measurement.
{"formula": "ZrNi5P2", "space_group": "Immm", "property": "orbital make-up of the electronic states", "method": {"name": "r²SCAN, with Löwdin's projections of the states", "program": "our DFT code", "known_error": "In our tests on 61 crystals, our DFT code and VASP agreed within 0.05 eV on a centre and 1 point on a share nine times in ten, but another choice of orbitals often changes a share by 10 to 60% of itself, and typically moves a centre by 0.1 eV, or by 0.3 for an early metal's d and 0.7 for a metal's p."}, "notes": ["Our DFT code projects the states on free atoms' orbitals, made orthogonal by Löwdin's method, and our own script averages over energy, so counts and shares are approximate.", "A shell's centre is the mean energy of the middle 80% of its filled states, over all its element's atoms, and its marks are the means around their 10% and 90% points. Its count includes its share of the bonds, so a formally empty shell has one too.", "Energies are from the Fermi level, and states are counted down to −12 eV, or −17 for Zr 4d and P 3p. A shell may have gaps between its marks, so its centre is a mean and needn't be a level. Weight in a distant band can pull a mark far out, and the centre too.", "Densities of states are of both spins, and are converged to about 5%, except beside narrow peaks and in dips. Those at the Fermi level are averaged over about 0.1 eV, so beside a steep edge they take in its tail.", "The rest of the states lies in shells that aren't named, such as most elements' outer s, or in no orbital, as between the atoms. Most metals' empty p shells aren't projected on, so their neighbours' counts and shares take in part of that weight."], "values": {"filled_shells": {"Zr 4d": {"electrons_per_atom": 3.1, "centre_eV": -3.07, "lower_mark_eV": -7.6, "upper_mark_eV": -0.6}, "Ni 3d": {"electrons_per_atom": 8.8, "centre_eV": -2.4, "lower_mark_eV": -4.4, "upper_mark_eV": -0.9}, "P 3p": {"electrons_per_atom": 3.8, "centre_eV": -5.78, "lower_mark_eV": -7.6, "upper_mark_eV": -2.2}}, "states_at_the_fermi_level_per_eV_per_atom": 0.75, "mean_states_per_eV_per_atom_in_ranges_from_the_fermi_level": {"−1.5 to 0 eV": 1.04, "−0.3 to 0 eV": 0.86, "0 to 0.3 eV": 0.75, "0 to 1.5 eV": 0.48}, "shares_at_the_fermi_level_percent": {"Ni 3d": 70, "P 3p": 12, "Zr 4d": 12, "the rest": 6}, "states_at_the_fermi_level_per_eV_per_atom_of_its_element": {"Zr 4d": 0.73, "Ni 3d": 0.84, "P 3p": 0.36}}, "structure": {"cell": {"a": 3.578, "b": 6.382, "c": 8.511}, "sites": [["Zr", "2a", 0, 0, 0], ["Ni", "2d", 0.5, 0, 0.5], ["Ni", "8l", 0, 0.1923, 0.35], ["P", "4j", 0.5, 0, 0.2482]], "relaxed_in": "r²SCAN", "starting_structure": "a calculated one from the Alexandria database"}, "ground_state": {"method": "r²SCAN", "program": "our DFT code", "energy_above_hull_meV_per_atom": 58, "magnetic_order": "none"}, "notes_on_the_results": {"notes": ["Within 1.5 eV of the Fermi level the density of states, per eV and atom and averaged over about 0.1 eV, is highest (2.03) at −1.30 eV. Within 1.5 eV of the Fermi level it is lowest (0.24) at +1.30 eV."]}, "run_times": {"this_property": ["Our DFT code, r²SCAN single point with density of states (8 atoms, 11×11×11 k-mesh, 21×21×21 k-mesh for the density of states): 48 s on 16 vCPUs (Intel Xeon)."]}}